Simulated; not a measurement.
{"formula": "MgV2O6", "space_group": "Pbcn", "property": "vacancy", "of": {"defect": "O vacancy", "site": ["O", "8d", 0.2464, 0.3617, 0.4021], "charge": 0}, "method": {"name": "r²SCAN supercell, relaxed in a fixed cell", "program": "dft", "known_error": "In 25 pure metals the vacancy's energy was 0.3 eV from the measured one on average and up to 1.1 eV off, and O's in twelve oxides 0.8 eV and up to 1.9; no alloy or metallic compound was checked, and of magnetic compounds only two oxides, whose O vacancies were 0.3 and 0.9 eV too high."}, "notes": ["It is in a supercell of 144 atoms that repeats every 11.1 Å.", "In the compound the chemical potential of O is at most its element's, and wherever it is lower, the vacancy costs less by as much.", "Only the neutral defect was calculated, though in a crystal with a gap a charged one may cost less.", "An element's sites are numbered in the order in which the structure lists them.", "The remaining notes are on the crystal's structure and ground state.", "A real form can lie above another if it is made at high pressure or temperature. DFT can also misrank two forms, as r²SCAN puts rutile above anatase, and hcp Co above bcc.", "In our tests on thirteen oxides of pentavalent V, the gap in r²SCAN was from 13% narrower than the measured one to 30% wider, and more often wider."], "caution": "The crystal's structure or ground state is in some doubt; see the notes after the results.", "values": {"formation_energy_with_its_atom_put_in_its_element_eV": 3.22, "the_same_with_no_atom_moved_eV": 4.72, "element_as": "O₂ molecules", "change_of_net_moment_muB": 2.0}, "structure": {"cell": {"a": 13.548, "b": 5.57, "c": 4.8}, "sites": [["Mg", "4c", 0, 0.1825, 0.25], ["V", "8d", 0.1624, 0.3154, 0.7452], ["O", "8d", 0.0837, 0.1219, 0.6022], ["O", "8d", 0.0986, 0.401, 0.0476], ["O", "8d", 0.2464, 0.3617, 0.4021]], "relaxed_in": "r²SCAN", "starting_structure": "a calculated one from the Materials Project"}, "ground_state": {"method": "r²SCAN", "program": "dft", "energy_above_hull_meV_per_atom": 21, "magnetic_order": "none"}, "notes_on_the_results": {"notes": ["Of the sites that DFT relaxed, the cheapest is O3.", "Relaxing moves the nearest atoms: 2 V by 0.24 to 0.49 Å outwards.", "The crystal's gap in r²SCAN is 2.48 eV, and the vacancy leaves 2.0 electrons in it, about 1.8 eV above the valence band.", "A learned potential (PET-OMat) gave DFT its first guesses, and found no other low minimum by pushing the atoms around this vacancy. From the undistorted crystal, DFT reached the same energy. Also relaxed: O1 from its first guess, 0.33 eV higher (its largest move is V's 0.55 Å, its shortest new contact is O–V at 1.79 Å and its highest filled level lies about 1.9 eV above the valence band); O2, 0.34 eV higher (its largest move is V's 0.41 Å and its highest filled level lies about 1.8 eV above the valence band); O1 from the undistorted crystal, 0.36 eV higher (its largest move is V's 0.50 Å, its shortest new contact is O–V at 1.80 Å and its highest filled level lies about 2.0 eV above the valence band).", "The remaining notes are on the crystal's structure and ground state.", "The crystal lies 21 meV per atom above another structure of this formula, one built by analogy with a form of NiV₂O₆, in space group C2/c.", "Another structure of this formula, a measured one (COD 1522587) in space group C2/m, lies 8 meV per atom below the crystal."]}, "run_times": {"this_property": ["Choice of a supercell: 2 s on 16 vCPUs (Intel Xeon).", "The learned potential PET-OMat, relaxations of a supercell with a vacancy (143 atoms, 3 defect positions): 3.5 min on 16 vCPUs (Intel Xeon).", "r²SCAN relaxation in a fixed cell, 13 runs (6 k-points): from 86 s (144 atoms, 6 steps) to 12 min (143 atoms, spin-polarised, 18 steps) on 16 vCPUs (AMD EPYC), summing to 63 min.", "r²SCAN single point, 23 runs (143 atoms, spin-polarised): from 1.8 min (6 k-points) to 5.2 min (16 k-points) on 16 vCPUs (AMD EPYC), summing to 56 min.", "r²SCAN single point, 2 runs (36 atoms): 20 s (24 k-points) and 35 s (64 k-points) on 4 vCPUs (AMD EPYC).", "Together these used 33 vCPU-hours.", "Its runs, timed or not, include those on the perfect crystal, but not any shared ones behind its element's energy."]}}